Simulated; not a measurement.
{"property": "core-level binding energies and their shifts (XPS)", "surface": "bare W(110)", "species": "BuSH (butanethiol), after a reaction on the surface. It is split into C4H9S (bonded to the surface's W) and H (bonded to the surface's W). Within the adsorbate 1 S–H bond opened.", "structure_from": "r²SCAN+rVV10 in our DFT code relaxed it, after a search with a learned potential. That search was for the whole adsorbate and met this product on the way, so other products may lie lower, and the barrier to it wasn't calculated. In that functional it lies at -3.87 eV from the clean slab and the free adsorbate.", "series": ["Core levels of the products of the adsorption of H2S and the thiols, RSH, on bare W(110), changing the group R", "Core levels of the products of the adsorption of butyl compounds, BuX, on bare W(110), changing the head group X", "Core levels of the products of the adsorption of BuSH on the close-packed faces of bare metals, changing the metal", "Core levels of the products of the adsorption of BuSH on the metals, nitrides and oxides that meet in selective deposition, changing the surface"], "slab": "The slab was cut from the bulk crystal, with 4 atomic layers. The lowest 2 are held at the bulk's places. Here its cell has 64 W, 4 C, S and 10 H in all, on 1.13 nm², which makes 0.88 of the added species per nm².", "definition": "A binding energy is the energy that takes one electron out of that atom's core shell, with the other electrons relaxed and the nuclei held, as in the main line of an X-ray photoelectron spectrum (XPS). It counts from the Fermi level. For a shift from a gas, the clean face's work function is added. A shift is this line less the other, so that a positive one is a higher binding energy. Its initial-state part is the change in the depth of the shell's Kohn–Sham level without a hole, and its final-state part is the rest, which is negative where the hole is better screened. Satellites, multiplets and vibrations are left out.", "method": "Plane-wave PAW DFT in VASP 6.6.1, in r²SCAN, RPBE and PBEsol, all on that one structure, with a cutoff of 450 eV, real-space projectors, Gaussian smearing of 0.15 eV, a Γ-centred 3×3 mesh, and the Coulomb kernel cut off across the vacuum. The PAW files are W_sv_GW, C, S_GW and H. Each energy is the difference of two self-consistent total energies, with and without the hole (ΔSCF). The hole is spherical and has no spin, and the rest of the core is frozen. The runs have no spin. The electron goes to the Fermi level. Our own classical correction, for a charge and its mirror image with the calculated dipole, takes out the repulsion of the hole's periodic images. Charges are Bader's, from critic2, and count the hole's own. They're only a rough guide to a shift, since a hole makes its atom's basin swell, and the border between two atoms of one element moves easily. So a species' gain of Bader electrons overstates what the hole draws from the slab, most of all where its atom is bonded to the surface. A bond here is a distance within about 0.4 Å of the sum of two covalent radii.", "scale": "The calculation gives only differences, so each functional is made to match one measured line of each element, which no shift depends on: S 2p3/2 at 170.2 eV in H2S gas (as given by Jolly, 1980); C 1s at 290.84 eV in CH4 gas (as given by Wang and Chong, 2025); W 4f7/2 at 31.4 eV from the Fermi level in tungsten (as given by the X-Ray Data Booklet).", "known_errors": "Our lab check was on faces of metals, clean and with atoms or small molecules. r²SCAN missed 19 measured shifts of the substrate's own top atoms by 0.07 eV on average, or 20% of their mean size (RPBE by 0.06 eV and PBEsol by 0.06 eV), and by 0.1 at most, and had the right sign in 15 of the 15 of 0.2 eV or more. It missed 34 binding energies by 0.20 eV on average, or 0.05% (RPBE by 0.26 eV and PBEsol by 0.27 eV), and by 0.7 at most. In a change of those from one species or surface to another it missed by 0.29 eV, or 23% of the changes' mean size. That met our own marks. It had no case like this one, with such a species on this sort of substrate, so these values' errors may be larger. On the molecules by which we chose the PAW files, r²SCAN's shifts differed on average from those of all-electron PySCF, whose whole core relaxes, by 0.29 eV for S (6%; 6 molecules; 0.05 eV in the final-state part alone), 0.05 eV for C (1%; 10 molecules; 0.03 eV in the final-state part alone) and 0.07 eV for W (1%; 4 molecules; 0.03 eV in the final-state part alone). In tests on Al, Cu or Ru, a line moved by 0.02 eV on average and 0.07 at most with the holes twice as far apart, at the same coverage (6 holes, in PBEsol); by 0.01 eV on average and 0.02 at most with a finer k-mesh (6 holes, in PBEsol); by 0.04 eV on average and 0.14 at most with a cutoff of 600 eV and exact projectors (6 holes, in r²SCAN). At the top of a tall species the holes' distance moved one by 0.11 eV. No thicker slab of a metal was tested. No shift of a surface species from a free molecule was checked against measurements, and such a one also has the error of the face's vacuum level. The lines are for this coverage, and include the field of the species in the other cells. In three PBEsol tests outside metals, a quarter of the coverage moved a line by 0.14 to 0.37 eV, or 14 to 27% of the species' change to the vacuum level. A line also depends on its structure: bonds 0.02 Å shorter moved one molecule's Hf 4f by 0.22 eV.", "substrate": {"about": "Its own lines are of a hole in a supercell of 64 atoms of the bulk crystal, at the slab's calculated lattice. The scales' crystals have lattices of their own, so even a pure metal's line can differ a little from the one that sets its scale.", "binding_energy_eV": {"W 4f7/2": {"r²SCAN": 31.39, "RPBE": 31.39, "PBEsol": 31.39}}, "clean_face's_work_function_eV": {"r²SCAN": 4.92, "RPBE": 4.68, "PBEsol": 4.92}, "work_function_with_the_species_in_r²SCAN_eV": 3.89}, "lines": [{"line": "S 2p3/2", "atom": "S1", "which_is": "S in C4H9S, bonded to C, and to 3 W of the surface", "atoms_like_it_with_itself": 1, "bond_lengths_ang": {"C": [1.85], "surface W": [2.4, 2.41, 2.45]}, "height_over_the_clean_face's_outermost_heavy_atom_ang": 1.7, "binding_energy_eV": {"r²SCAN": 162.96, "RPBE": 162.99, "PBEsol": 163.05}, "shifts": [{"from": "free BuSH's S bonded to H and C", "eV": {"r²SCAN": -1.17, "RPBE": -1.34, "PBEsol": -1.12}, "initial-state_part_in_r²SCAN_eV": 2.41, "final-state_part_in_r²SCAN_eV": -3.58}], "in_r²SCAN": {"bader_charge_without_and_with_the_hole_e": [-0.72, -0.61], "species'_gain_of_bader_electrons_with_the_hole": 0.78, "correction_for_the_hole's_images_already_included_eV": 0.0}}, {"line": "C 1s", "atom": "C2", "which_is": "C in C4H9S, bonded to 2 H, C and S", "atoms_like_it_with_itself": 1, "bond_lengths_ang": {"H": [1.09, 1.09], "C": [1.52], "S": [1.85]}, "height_over_the_clean_face's_outermost_heavy_atom_ang": 3.6, "binding_energy_eV": {"r²SCAN": 284.93, "RPBE": 284.92, "PBEsol": 284.96}, "shifts": [{"from": "free BuSH's C bonded to 2 H, C and S", "eV": {"r²SCAN": -1.44, "RPBE": -1.6, "PBEsol": -1.45}, "initial-state_part_in_r²SCAN_eV": 1.49, "final-state_part_in_r²SCAN_eV": -2.93}], "in_r²SCAN": {"bader_charge_without_and_with_the_hole_e": [-0.1, -1.07], "species'_gain_of_bader_electrons_with_the_hole": 0.75, "correction_for_the_hole's_images_already_included_eV": -0.04}}, {"line": "C 1s", "atom": "C3", "which_is": "C in C4H9S, bonded to 2 H and 2 C", "atoms_like_it_with_itself": 2, "bond_lengths_ang": {"H": [1.1, 1.11], "C": [1.52, 1.52]}, "height_over_the_clean_face's_outermost_heavy_atom_ang": 3.6, "binding_energy_eV": {"r²SCAN": 284.81, "RPBE": 284.82, "PBEsol": 284.77}, "shifts": [{"from": "free BuSH's C bonded to 2 H and 2 C (the mean of 2 such atoms, at 290.67 eV in r²SCAN)", "eV": {"r²SCAN": -0.95, "RPBE": -1.12, "PBEsol": -1.04}, "initial-state_part_in_r²SCAN_eV": 1.19, "final-state_part_in_r²SCAN_eV": -2.14}], "in_r²SCAN": {"bader_charge_without_and_with_the_hole_e": [0.03, -1.08], "species'_gain_of_bader_electrons_with_the_hole": 0.43, "range_of_the_like_atoms'_initial-state_shifts_from_this_one_eV": [0.0, 0.19], "correction_for_the_hole's_images_already_included_eV": -0.09}}, {"line": "C 1s", "atom": "C4", "which_is": "C in C4H9S, bonded to 3 H and C", "atoms_like_it_with_itself": 1, "bond_lengths_ang": {"H": [1.09, 1.09, 1.09], "C": [1.52]}, "height_over_the_clean_face's_outermost_heavy_atom_ang": 3.9, "binding_energy_eV": {"r²SCAN": 284.78, "RPBE": 284.83, "PBEsol": 284.74}, "shifts": [{"from": "free BuSH's C bonded to 3 H and C", "eV": {"r²SCAN": -0.95, "RPBE": -1.09, "PBEsol": -1.02}, "initial-state_part_in_r²SCAN_eV": 0.86, "final-state_part_in_r²SCAN_eV": -1.81}], "in_r²SCAN": {"bader_charge_without_and_with_the_hole_e": [-0.03, -1.13], "species'_gain_of_bader_electrons_with_the_hole": 0.35, "correction_for_the_hole's_images_already_included_eV": -0.15}}, {"line": "W 4f7/2", "atom": "W5", "which_is": "surface W bonded to H and 10 W, and to S of the species", "atoms_like_it_with_itself": 1, "bond_lengths_ang": {"H": [1.99], "W": "2.73 to 3.24", "species S": [2.4]}, "height_over_the_clean_face's_outermost_heavy_atom_ang": 0.0, "binding_energy_eV": {"r²SCAN": 31.27, "RPBE": 31.26, "PBEsol": 31.27}, "shifts": [{"from": "the substrate's own line", "eV": {"r²SCAN": -0.12, "RPBE": -0.13, "PBEsol": -0.13}, "initial-state_part_in_r²SCAN_eV": 0.03, "final-state_part_in_r²SCAN_eV": -0.15}], "in_r²SCAN": {"bader_charge_without_and_with_the_hole_e": [0.3, -0.28], "correction_for_the_hole's_images_already_included_eV": 0.0}}, {"line": "W 4f7/2", "atom": "W6", "which_is": "surface W bonded to H and 10 W", "atoms_like_it_with_itself": 2, "bond_lengths_ang": {"H": [1.92], "W": "2.68 to 3.17"}, "height_over_the_clean_face's_outermost_heavy_atom_ang": 0.0, "binding_energy_eV": {"r²SCAN": 31.17, "RPBE": 31.18, "PBEsol": 31.19}, "shifts": [{"from": "the substrate's own line", "eV": {"r²SCAN": -0.22, "RPBE": -0.21, "PBEsol": -0.2}, "initial-state_part_in_r²SCAN_eV": -0.09, "final-state_part_in_r²SCAN_eV": -0.13}], "in_r²SCAN": {"bader_charge_without_and_with_the_hole_e": [0.1, -0.48], "range_of_the_like_atoms'_initial-state_shifts_from_this_one_eV": [0.0, 0.09], "correction_for_the_hole's_images_already_included_eV": 0.0}}, {"line": "W 4f7/2", "atom": "W7", "which_is": "surface W bonded to 10 W, and to S of the species", "atoms_like_it_with_itself": 2, "bond_lengths_ang": {"W": "2.71 to 3.24", "species S": [2.41]}, "height_over_the_clean_face's_outermost_heavy_atom_ang": 0.0, "binding_energy_eV": {"r²SCAN": 31.19, "RPBE": 31.19, "PBEsol": 31.2}, "shifts": [{"from": "the substrate's own line", "eV": {"r²SCAN": -0.2, "RPBE": -0.2, "PBEsol": -0.19}, "initial-state_part_in_r²SCAN_eV": -0.04, "final-state_part_in_r²SCAN_eV": -0.16}], "in_r²SCAN": {"bader_charge_without_and_with_the_hole_e": [0.14, -0.43], "correction_for_the_hole's_images_already_included_eV": 0.0}}], "agreement_of_the_functionals": {"shifts_whose_sign_they_agree_on": 7, "shifts_whose_sign_they_disagree_on": 0, "their_mean_span": "0.11 eV, or 15% of the shifts' mean size"}, "clean_face's_top_atoms'_binding_energies_in_r²SCAN_eV": ["W bonded to 10 W, 0.0 Å deep: 31.16", "W bonded to 14 W, 2.2 Å deep: 31.40"], "structure": {"about": "In Å, with z along the outward normal. The atoms with lines are numbered, and the rest of the species and the slab's nearest atoms follow.", "cell_ang": [[10.951, 0.0, 0.0], [-3.65, 10.325, 0.0], [0.0, 0.0, 22.0]], "atoms": ["S1 0.00 0.00 0.00", "C2 0.07 -0.25 1.83", "C3 2.16 -1.72 1.82", "C4 2.73 -3.08 2.15", "W5 -0.54 -1.62 -1.69", "W6 0.42 -4.18 -1.73", "W7 1.35 1.02 -1.72", "C 0.68 -1.59 2.17", "H 2.66 -3.29 3.22", "H 2.19 -3.87 1.62", "H 3.78 -3.15 1.86", "H 2.29 -1.54 0.73", "H 2.73 -0.92 2.30", "H 0.11 -2.39 1.68", "H 0.56 -1.75 3.25", "H 0.64 0.60 2.21", "H -0.97 -0.17 2.16", "H -0.85 -3.27 -0.62", "W 2.28 -1.62 -1.71", "W -1.47 1.03 -1.66", "W -0.50 -5.46 -3.90", "W 1.31 -2.87 -3.89", "W 0.40 -0.29 -3.90", "W 2.25 2.30 -3.93", "W 1.33 -6.74 -1.73", "W 3.13 -4.17 -1.73", "W 4.06 1.00 -1.73", "W -1.43 -2.90 -3.93", "W 0.40 3.59 -1.75", "W -3.28 -1.57 -1.75", "W -2.35 -4.16 -1.74", "W 2.23 -5.46 -3.91", "W 3.13 -0.29 -3.89", "W -0.50 2.28 -3.89", "W -2.33 -0.30 -3.89", "W 3.14 3.58 -1.75", "W -1.41 -6.75 -1.74"]}, "run_times": ["the ground state of a slab in VASP, in PBEsol and then RPBE and then r²SCAN (79 atoms): 4,488 s on 16 vCPUs (AMD EPYC).", "a core hole of a slab in VASP, in PBEsol and then RPBE and then r²SCAN, 7 runs (79 atoms): 3,266 to 10,390 s each on 16 vCPUs (AMD EPYC, Intel Xeon)."]}